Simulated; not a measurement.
{"formula": "Cs4CuSb2Cl12", "space_group": "C2/m", "property": "magnetic ground state among collinear orders", "method": {"name": "r²SCAN+U+rVV10 (U = 3 eV on Cu)", "program": "dft", "known_error": "It can choose the wrong order, or give one to a crystal that really has none, and on three antiferromagnets of divalent Cu in our tests, r²SCAN with a U made the strongest coupling 1.3 to 1.9 times the measured one. Its competing phases and elements may have used any of our builds. Put on one zero, their energies agreed within 0.13 meV per atom in nine of ten, but about one magnetic run in fifty ended in another state."}, "notes": ["The moments are spins alone, and a site's is that within a sphere whose radius is about 0.4 of its atom's shortest bond.", "A label such as Cl3 counts that element's sites, in the structure's order.", "The values with spin–orbit coupling rest on a further run, with no atom moved and the spins started along c. All the others leave it out.", "In our tests on five chlorides and bromides, the gap in r²SCAN with a U was up to 1.5 eV too narrow."], "caution": "Some of these results are doubtful; see the notes after them.", "structure": {"cell": {"a": 12.931, "b": 7.276, "c": 12.915, "beta": 111.75}, "sites": [["Cs", "4i", 0.1233, 0, 0.3725], ["Cs", "4i", 0.3742, 0, 0.1229], ["Cu", "2a", 0, 0, 0], ["Sb", "4i", 0.2508, 0, 0.7446], ["Cl", "4i", 0.1269, 0, 0.8692], ["Cl", "4i", 0.3703, 0, 0.6242], ["Cl", "8j", 0.1131, 0.2263, 0.1133], ["Cl", "8j", 0.1302, 0.2423, 0.6273]], "relaxed_in": "r²SCAN+U+rVV10 (U = 3 eV on Cu)", "starting_structure": "a calculated one from the Materials Project"}, "values": {"magnetic_order": "antiferromagnetic", "kind_of_order_is_decided_in_this_method": true, "net_moment_μB_per_formula_unit": 0.0, "site_moments_μB": {"Cu": [0.41, -0.41], "Cl3": [0.05, -0.05]}, "with_spin_orbit": {"sizes_of_spin_moments_μB": {"Cu": 0.41}}, "without_it_on_the_same_k_points": {"sizes_of_spin_moments_μB": {"Cu": 0.41}}, "list_of_orders": [{"order": "the ground state's order (spins opposed in all of the Cu–Cu pairs at 7.27 Å, half at 7.41 Å and half at 12.63 Å)", "energy_meV_per_magnetic_atom": -61}, {"order": "spins opposed in none of the Cu–Cu pairs at 7.27 Å, all at 7.41 Å and all at 12.63 Å (0.3 μB on Cu)", "energy_meV_per_magnetic_atom": -1.9}, {"order": "spins opposed in none of the Cu–Cu pairs at 7.27 Å, none at 7.41 Å and all at 12.63 Å (0.3 μB on Cu)", "energy_meV_per_magnetic_atom": -1.9}, {"order": "spins opposed in none of the Cu–Cu pairs at 7.27 Å, all at 7.41 Å and none at 12.63 Å (0.3 μB on Cu)", "energy_meV_per_magnetic_atom": -1.1}, {"order": "parallel spins", "energy_meV_per_magnetic_atom": 0}]}, "ground_state": {"method": "r²SCAN+U+rVV10", "program": "dft", "energy_above_hull_meV_per_atom": 0}, "notes_on_the_results": {"notes": ["By their coarse meshes of k-points, the list's energies can be several meV off.", "Spins are opposed in all of the Cu–Cu pairs at 7.28 Å and in half at 7.42 Å. The spins form alternating (1 1 −1) layers, 6.0 Å apart. With its spins parallel, the net moment is 0.82 μB per formula unit, which counts the spin outside the spheres too.", "This is the lowest state found from six collinear starts. The list's distances and energies, per Cu, are from rougher runs with fewer k-points, on the structure relaxed from parallel spins. With the two compared states relaxed and with the full k-points, this state lies 78 meV per Cu below parallel spins. The list leaves out the state without moments, which lies at +43. In the list, the states at −1.9, −1.1 and 0 are metals.", "The electrons with a U may settle in several states, and this is the lowest that a search found in this cell."]}}